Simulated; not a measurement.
{"material": "GdB₂ on 3C-SiC(001)", "family": "contacts to silicon carbide", "design": {"semiconductor": "3C-SiC", "face": "(001)", "contact": "GdB2"}, "name": "GdB₂ on 3C-SiC(001)", "semiconductor": "3C-SiC", "semiconductor_face": "(001)", "contact": "GdB2", "contact_structure": "relaxed from COD 1510702", "contact_space_group": "P6/mmm", "spin": "none, so any magnetic order is left out", "terminating_element": null, "segregated_element": null, "method": "Periodic cells of alternating semiconductor and contact, each with two interfaces and its own orientation of the contact, which takes the strain. The learned potential PET-MAD chose each cell's endings and arrangement. Our DFT code then relaxed all but the semiconductor's middle in r²SCAN (PAW, 480 eV). A barrier joins r²SCAN's Fermi level to the bulk's HSE06 band edges through the electrostatic potential in that middle, with spin–orbit coupling in the valence edge. It and the interface energy are means of the cell's two interfaces. The interface energy is against the bulk semiconductor and the strained contact, whose strain energy is the learned potential's, at the chemical potentials given, which are in the middle of any range that is left free, and against the pure element for any added atoms. That with no reservoir has each cell at the potentials that favour it least, of those that the two crystals allow. A relaxation has settled once its forces are under 0.12 eV/Å and the next step promises under 0.03 eV, or once they are under 0.35 eV/Å and two steps have gained under 0.03 eV.", "check_against_measurements": {"summary": "This method failed its comparison with measurements on such contacts. Against 8 published barriers of cleanly laid or reacted contacts on bare 6H-SiC, it was 0.39 eV off (root mean square), and 0.18 eV too high on average. Seven more, on oxygen-covered 3C-SiC, were 0.71 eV too low. Over all 15, the difference between two contacts was 0.51 eV off, which is worse than the 0.41 eV of predicting none, and had the right sign in only 12 of 23 pairs that differ by 0.2 eV or more. Most compounds, and interface energies, are unchecked. The calculated gaps are 0.11 to 0.14 eV under the measured ones in Hara's thesis (Kyoto University). So these values are this method's, and aren't known to be a real contact's.", "properties": {}}, "known_limit": "Where our DFT code holds a lanthanide's 4f shell in the core, it uses pslibrary's PAW files with an added f projector. That projector was set by agreement with VASP, so a repeat in VASP isn't wholly independent.", "notes": ["with one cell, the barrier is that of the arrangement found, and another search could give a different one", "the 4f electrons of Gd are held in the core, as for a trivalent atom", "every interface is clean and at 0 K; the search lets the outer 3 to 4 Å of each crystal mix, which for a reactive metal can take up most or all of the contact, as that may be only 11 Å thick", "the search is short and can miss the lowest arrangement, and the barriers have no image lowering or band bending", "the k-mesh is shifted to leave out the zone's centre, so states at a band's very edge aren't sampled; a negative barrier means that the Fermi level lies in the band, and its size is rough", "VASP supplied the band edges' small steps from the k-mesh to the true extrema, and the spin–orbit shift", "the learned potential was given Y in place of Gd"], "electron_barrier_eV": 0.54, "hole_barrier_eV": 1.68, "hse06_band_gap_eV": 2.22, "interface_energy_J_per_m2": 1.83, "interface_energy_with_no_reservoir_J_per_m2": 2.01, "values_are": "means over the cells", "cells_without_a_result": 0, "barrier_standard_error_eV": 0.28, "barrier_standard_error_is": "from the difference between a cell's two interfaces", "chemical_potentials_against_the_elements_eV": {"Si": -0.36, "C": -0.36, "Gd": -0.86, "B": -0.43}, "cells": [{"contact_face": "(10-11)", "contact_strains_percent": [-0.2, -2.0], "area_angstrom2": 47.4, "formula": "C48B36Gd18Si51", "electron_barrier_eV": 0.54, "hole_barrier_eV": 1.68, "interface_energy_J_per_m2": 1.83, "rough_electron_barriers_at_the_semiconductors_upper_and_lower_faces_from_the_field_in_its_middle_eV": [0.27, 0.82], "k_mesh": [4, 4, 1], "largest_force_eV_per_angstrom": 0.112, "relaxation_settled": true, "thickest_mixed_layer_angstrom": 0.1, "contact_atoms": 54, "contact_atoms_over_3.6_angstrom_from_the_semiconductors": 33, "structure_from_the_learned_potential": {"lattice_angstrom": [[3.079, 6.157, 0.0], [-6.157, 3.079, 0.0], [3.027, 1.095, 36.32]], "species": ["B", "B", "B", "Gd", "Gd", "Gd", "B", "B", "B", "B", "B", "B", "Gd", "Gd", "Gd", "B", "B", "B", "C", "C", "B", "C", "Si", "Si", "Si", "Si", "Si", "C", "C", "C", "C", "C", "Si", "Si", "Si", "Si", "Si", "C", "C", "C", "C", "C", "Si", "Si", "Si", "Si", "Si", "C", "C", "C", "C", "C", "Si", "Si", "Si", "Si", "Si", "C", "C", "C", "C", "C", "Si", "Si", "Si", "Si", "Si", "C", "C", "C", "C", "C", "Si", "Si", "Si", "Si", "Si", "C", "C", "C", "C", "C", "Si", "Si", "Si", "Si", "Si", "C", "C", "C", "C", "C", "Si", "Si", "Si", "Si", "Si", "C", "C", "C", "C", "C", "Si", "Si", "Si", "Si", "Si", "C", "C", "C", "C", "C", "Si", "Si", "Si", "Si", "Si", "Si", "B", "B", "Gd", "Gd", "Gd", "B", "B", "B", "B", "B", "B", "Gd", "Gd", "Gd", "B", "B", "B", "B", "B", "B", "Gd", "Gd", "Gd", "B", "B", "B", "B", "B", "B", "Gd", "Gd", "Gd", "B", "B", "B"], "cartesian_positions_angstrom": [[0.712, 5.786, -15.896], [-2.366, 4.752, -15.895], [-5.441, 3.751, -15.89], [-3.232, 7.361, -15.549], [-3.253, 2.221, -15.52], [-0.142, 3.257, -15.502], [-1.012, 5.8, -15.145], [-0.996, 0.695, -15.146], [-4.075, 4.798, -15.132], [-1.398, 1.817, -13.808], [-1.394, 6.884, -13.765], [-4.414, 5.926, -13.719], [0.846, 5.466, -13.109], [-2.292, 4.372, -13.068], [-5.357, 3.434, -13.067], [-3.033, 1.669, -13.005], [-3.017, 6.893, -12.944], [0.03, 2.75, -12.897], [-3.127, 7.652, -11.574], [-3.061, 1.676, -11.491], [-0.121, 3.751, -11.458], [0.065, 2.114, -11.361], [-1.57, 7.714, -10.473], [-1.522, 1.637, -10.403], [1.56, 4.541, -10.392], [-4.463, 4.694, -10.326], [-1.677, 4.532, -10.258], [1.54, 6.17, -9.36], [-1.533, 6.171, -9.323], [-4.638, 3.082, -9.306], [-4.559, 6.176, -9.187], [-1.588, 3.047, -9.15], [0.013, 6.164, -8.223], [-0.012, 0.011, -8.214], [0.005, 3.079, -8.147], [-3.04, 6.178, -8.142], [-3.125, 3.065, -8.136], [0.007, 4.637, -7.095], [-0.003, 1.531, -7.084], [-3.066, 7.722, -7.082], [-0.018, 7.675, -7.077], [-3.08, 4.623, -7.068], [1.543, 4.629, -5.997], [-1.545, 1.534, -5.996], [-1.534, 4.62, -5.992], [-4.621, 4.621, -5.986], [-1.541, 7.697, -5.982], [-4.616, 3.081, -4.895], [1.536, 3.086, -4.903], [1.539, 6.159, -4.898], [-1.538, 3.077, -4.905], [-1.542, 6.156, -4.896], [0.0, 6.157, -3.81], [-3.079, 3.079, -3.81], [-3.079, 6.157, -3.81], [0.0, 0.0, -3.81], [0.0, 3.079, -3.81], [-3.079, 1.539, -2.721], [-3.079, 4.618, -2.721], [-3.079, 7.696, -2.721], [0.0, 1.539, -2.721], [0.0, 4.618, -2.721], [1.539, 4.618, -1.633], [-1.539, 1.539, -1.633], [-1.539, 4.618, -1.633], [-1.539, 7.696, -1.633], [-4.618, 4.618, -1.633], [1.539, 6.157, -0.544], [-1.539, 3.079, -0.544], [-1.539, 6.157, -0.544], [-4.618, 3.079, -0.544], [1.539, 3.079, -0.544], [-3.079, 6.157, 0.544], [0.0, 0.0, 0.544], [0.0, 3.079, 0.544], [0.0, 6.157, 0.544], [-3.079, 3.079, 0.544], [-3.079, 7.696, 1.633], [0.0, 1.539, 1.633], [0.0, 4.618, 1.633], [-3.079, 1.539, 1.633], [-3.079, 4.618, 1.633], [-1.539, 4.618, 2.721], [-1.539, 7.696, 2.721], [-4.618, 4.618, 2.721], [1.539, 4.618, 2.721], [-1.539, 1.539, 2.721], [-1.539, 6.157, 3.81], [-4.618, 3.079, 3.81], [1.539, 3.079, 3.81], [1.539, 6.157, 3.81], [-1.539, 3.079, 3.81], [0.002, 3.076, 4.89], [0.002, 6.157, 4.901], [-3.082, 3.08, 4.895], [-3.076, 6.15, 4.893], [-0.001, 0.002, 4.9], [-3.064, 7.685, 5.98], [-3.072, 1.548, 5.992], [-0.003, 4.604, 5.992], [-0.004, 1.552, 5.998], [-3.092, 4.615, 6.002], [1.557, 4.594, 7.053], [-1.526, 7.693, 7.071], [-1.547, 4.596, 7.08], [-1.54, 1.574, 7.09], [-4.637, 4.615, 7.098], [1.595, 6.157, 8.07], [-1.52, 6.161, 8.141], [-4.598, 3.048, 8.18], [1.504, 3.083, 8.211], [-1.572, 3.09, 8.254], [0.093, 5.891, 9.109], [-3.062, 5.959, 9.176], [-6.145, 3.121, 9.198], [-3.12, 3.192, 9.356], [-0.052, 3.408, 9.355], [-3.334, 7.665, 10.976], [-3.331, 2.615, 11.313], [-0.272, 3.468, 11.42], [-1.262, 1.003, 11.457], [-4.306, 4.916, 11.518], [-1.103, 5.905, 11.563], [-1.826, 8.597, 12.079], [-1.943, 3.475, 12.091], [1.022, 4.465, 12.092], [0.763, 5.583, 13.508], [-5.408, 3.511, 13.511], [-2.331, 4.558, 13.534], [-3.173, 7.124, 13.881], [-3.168, 1.986, 13.9], [-0.099, 3.002, 13.931], [2.118, 6.619, 14.235], [-4.045, 4.576, 14.256], [-0.967, 5.6, 14.278], [-1.328, 6.699, 15.814], [-1.33, 1.563, 15.821], [-4.403, 5.671, 15.818], [-2.193, 4.144, 16.195], [0.891, 5.17, 16.191], [-5.27, 3.116, 16.189], [-3.047, 1.588, 16.576], [0.03, 2.612, 16.582], [-3.048, 6.72, 16.57], [-3.41, 2.681, 18.116], [-0.331, 3.705, 18.118], [-3.411, 7.81, 18.121], [-1.191, 6.279, 18.497], [-1.191, 1.145, 18.498], [-4.271, 5.259, 18.498], [-2.05, 3.737, 18.875], [1.028, 4.751, 18.884], [-5.133, 2.704, 18.878]]}, "structure_relaxed_in_r2scan": {"lattice_angstrom": [[3.079, 6.157, 0.0], [-6.157, 3.079, 0.0], [3.041, 0.992, 36.446]], "species": ["B", "B", "B", "Gd", "Gd", "Gd", "B", "B", "B", "B", "B", "B", "Gd", "Gd", "Gd", "B", "B", "B", "C", "C", "B", "C", "Si", "Si", "Si", "Si", "Si", "C", "C", "C", "C", "C", "Si", "Si", "Si", "Si", "Si", "C", "C", "C", "C", "C", "Si", "Si", "Si", "Si", "Si", "C", "C", "C", "C", "C", "Si", "Si", "Si", "Si", "Si", "C", "C", "C", "C", "C", "Si", "Si", "Si", "Si", "Si", "C", "C", "C", "C", "C", "Si", "Si", "Si", "Si", "Si", "C", "C", "C", "C", "C", "Si", "Si", "Si", "Si", "Si", "C", "C", "C", "C", "C", "Si", "Si", "Si", "Si", "Si", "C", "C", "C", "C", "C", "Si", "Si", "Si", "Si", "Si", "C", "C", "C", "C", "C", "Si", "Si", "Si", "Si", "Si", "Si", "B", "B", "Gd", "Gd", "Gd", "B", "B", "B", "B", "B", "B", "Gd", "Gd", "Gd", "B", "B", "B", "B", "B", "B", "Gd", "Gd", "Gd", "B", "B", "B", "B", "B", "B", "Gd", "Gd", "Gd", "B", "B", "B"], "cartesian_positions_angstrom": [[0.717, 5.801, -15.888], [-2.359, 4.784, -15.912], [-5.429, 3.781, -15.911], [-3.233, 7.398, -15.57], [-3.261, 2.236, -15.53], [-0.138, 3.287, -15.511], [-1.001, 5.799, -15.151], [-0.978, 0.696, -15.152], [-4.062, 4.806, -15.149], [-1.386, 1.813, -13.82], [-1.394, 6.855, -13.748], [-4.403, 5.903, -13.721], [0.882, 5.462, -13.078], [-2.274, 4.321, -13.044], [-5.328, 3.426, -13.056], [-3.046, 1.674, -13.008], [-3.023, 6.871, -12.922], [0.036, 2.75, -12.906], [-3.129, 7.663, -11.565], [-3.057, 1.683, -11.491], [-0.12, 3.725, -11.448], [0.049, 2.1, -11.358], [-1.566, 7.708, -10.469], [-1.536, 1.632, -10.393], [1.567, 4.54, -10.378], [-4.489, 4.681, -10.314], [-1.689, 4.54, -10.249], [1.533, 6.164, -9.346], [-1.535, 6.168, -9.305], [-4.636, 3.074, -9.294], [-4.566, 6.168, -9.181], [-1.579, 3.046, -9.14], [0.008, 6.161, -8.213], [-0.012, 0.005, -8.21], [0.005, 3.075, -8.14], [-3.046, 6.172, -8.136], [-3.121, 3.059, -8.132], [0.007, 4.632, -7.086], [-0.001, 1.526, -7.077], [-3.069, 7.716, -7.074], [-0.017, 7.674, -7.069], [-3.08, 4.618, -7.062], [1.542, 4.626, -5.993], [-1.543, 1.534, -5.994], [-1.535, 4.617, -5.99], [-4.62, 4.618, -5.985], [-1.542, 7.695, -5.98], [-4.615, 3.079, -4.891], [1.536, 3.083, -4.898], [1.54, 6.158, -4.894], [-1.537, 3.076, -4.899], [-1.543, 6.154, -4.893], [0.0, 6.157, -3.81], [-3.079, 3.079, -3.81], [-3.079, 6.157, -3.81], [0.0, 0.0, -3.81], [0.0, 3.079, -3.81], [-3.079, 1.539, -2.721], [-3.079, 4.618, -2.721], [-3.079, 7.696, -2.721], [0.0, 1.539, -2.721], [0.0, 4.618, -2.721], [1.539, 4.618, -1.633], [-1.539, 1.539, -1.633], [-1.539, 4.618, -1.633], [-1.539, 7.696, -1.633], [-4.618, 4.618, -1.633], [1.539, 6.157, -0.544], [-1.539, 3.079, -0.544], [-1.539, 6.157, -0.544], [-4.618, 3.079, -0.544], [1.539, 3.079, -0.544], [-3.079, 6.157, 0.544], [0.0, 0.0, 0.544], [0.0, 3.079, 0.544], [0.0, 6.157, 0.544], [-3.079, 3.079, 0.544], [-3.079, 7.696, 1.633], [0.0, 1.539, 1.633], [0.0, 4.618, 1.633], [-3.079, 1.539, 1.633], [-3.079, 4.618, 1.633], [-1.539, 4.618, 2.721], [-1.539, 7.696, 2.721], [-4.618, 4.618, 2.721], [1.539, 4.618, 2.721], [-1.539, 1.539, 2.721], [-1.539, 6.157, 3.81], [-4.618, 3.079, 3.81], [1.539, 3.079, 3.81], [1.539, 6.157, 3.81], [-1.539, 3.079, 3.81], [0.0, 3.08, 4.888], [0.001, 6.159, 4.898], [-3.083, 3.083, 4.893], [-3.075, 6.151, 4.888], [-0.002, 0.006, 4.896], [-3.062, 7.686, 5.963], [-3.071, 1.552, 5.979], [-0.008, 4.606, 5.986], [-0.005, 1.557, 5.989], [-3.095, 4.62, 5.996], [1.562, 4.603, 7.03], [-1.526, 7.705, 7.056], [-1.552, 4.603, 7.074], [-1.544, 1.574, 7.079], [-4.645, 4.622, 7.09], [1.593, 6.153, 8.043], [-1.518, 6.177, 8.121], [-4.604, 3.06, 8.167], [1.51, 3.098, 8.192], [-1.578, 3.086, 8.243], [0.099, 5.927, 9.106], [-3.052, 6.016, 9.161], [-6.156, 3.125, 9.19], [-3.129, 3.205, 9.349], [-0.058, 3.422, 9.336], [-3.344, 7.677, 10.994], [-3.336, 2.624, 11.322], [-0.28, 3.494, 11.417], [-1.232, 1.013, 11.483], [-4.299, 4.957, 11.485], [-1.104, 5.957, 11.556], [-1.846, 8.646, 12.085], [-1.952, 3.509, 12.093], [1.021, 4.481, 12.09], [0.757, 5.593, 13.522], [-5.411, 3.531, 13.526], [-2.338, 4.563, 13.546], [-3.168, 7.11, 13.894], [-3.153, 1.979, 13.91], [-0.095, 3.005, 13.952], [2.119, 6.62, 14.253], [-4.036, 4.57, 14.26], [-0.964, 5.609, 14.282], [-1.325, 6.685, 15.867], [-1.33, 1.545, 15.881], [-4.403, 5.659, 15.88], [-2.192, 4.117, 16.241], [0.894, 5.142, 16.238], [-5.271, 3.091, 16.24], [-3.04, 1.563, 16.616], [0.043, 2.58, 16.635], [-3.038, 6.694, 16.61], [-3.408, 2.651, 18.182], [-0.321, 3.676, 18.184], [-3.401, 7.774, 18.193], [-1.168, 6.235, 18.588], [-1.18, 1.11, 18.595], [-4.259, 5.213, 18.588], [-2.045, 3.706, 18.925], [1.034, 4.714, 18.929], [-5.123, 2.659, 18.928]]}}], "notes_on_the_results": {"notes": ["the search could add or remove atoms at the chemical potentials given, as if from a reservoir, and the interface energy includes what that gained; had the two crystals been their only source, with pure elements left over, the same cells would give 2.01 J/m², or less if those elements reacted in turn"]}, "run_times": ["structure search with the learned potential PET-MAD (153 atoms): 929 s on 16 vCPUs (AMD EPYC).", "r²SCAN relaxation in our DFT code (153 atoms): 94 s on 16 vCPUs (AMD EPYC).", "r²SCAN single point in our DFT code (153 atoms): 265 s on 16 vCPUs (AMD EPYC)."]}